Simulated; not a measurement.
{"formula": "VCrCo", "space_group": "P4/nmm", "property": "orbital make-up of the electronic states", "method": {"name": "r²SCAN, with Löwdin's projections of the states", "program": "our DFT code", "known_error": "In our tests on 61 crystals, our DFT code and VASP agreed within 0.05 eV on a centre and 1 point on a share nine times in ten, but another choice of orbitals often changes a share by 10 to 60% of itself, and typically moves a centre by 0.1 eV, or by 0.3 for an early metal's d and 0.7 for a metal's p."}, "notes": ["Our DFT code projects the states on free atoms' orbitals, made orthogonal by Löwdin's method, and our own script averages over energy, so counts and shares are approximate.", "A shell's centre is the mean energy of the middle 80% of its filled states, over all its element's atoms, and its marks are the means around their 10% and 90% points. Its count includes its share of the bonds, so a formally empty shell has one too.", "Energies are from the Fermi level, and states are counted down to −12 eV, or −17 for V 3d and Cr 3d. A shell may have gaps between its marks, so its centre is a mean and needn't be a level. Weight in a distant band can pull a mark far out, and the centre too.", "Densities of states are of both spins, and are converged to about 5%, except beside narrow peaks and in dips. Those at the Fermi level are averaged over about 0.1 eV, so beside a steep edge they take in its tail.", "The rest of the states lies in shells that aren't named, such as most elements' outer s, or in no orbital, as between the atoms. Most metals' empty p shells aren't projected on, so their neighbours' counts and shares take in part of that weight.", "The remaining notes are on the crystal's structure and ground state.", "r²SCAN puts the magnetic metals Cr, Fe and Co too low in energy beside many of their compounds, so one that has been made can seem unstable, most of all where that element is among its competing phases.", "r²SCAN can give a metal moments that are too large, or that the real one lacks, and can choose the wrong order."], "values": {"filled_shells": {"V 3d": {"electrons_per_atom": 3.9, "centre_eV": -2.43, "lower_mark_eV": -4.3, "upper_mark_eV": -0.9}, "Cr 3d": {"electrons_per_atom": 5.1, "centre_eV": -2.4, "lower_mark_eV": -3.9, "upper_mark_eV": -1.2}, "Co 3d": {"electrons_per_atom": 7.7, "centre_eV": -3.16, "lower_mark_eV": -4.8, "upper_mark_eV": -1.4}}, "states_at_the_fermi_level_per_eV_per_atom": 0.74, "mean_states_per_eV_per_atom_in_ranges_from_the_fermi_level": {"−1.5 to 0 eV": 0.72, "−0.3 to 0 eV": 0.47, "0 to 0.3 eV": 1.09, "0 to 1.5 eV": 1.44}, "shares_at_the_fermi_level_percent": {"Co 3d": 42, "V 3d": 33, "Cr 3d": 15, "the rest": 10}, "states_at_the_fermi_level_per_eV_per_atom_of_its_element": {"V 3d": 0.72, "Cr 3d": 0.33, "Co 3d": 0.93}}, "structure": {"origin_choice": 2, "cell": {"a": 2.912, "c": 8.61}, "sites": [["V", "2c", 0.25, 0.25, 0.2402], ["Cr", "2c", 0.25, 0.25, 0.5836], ["Co", "2c", 0.25, 0.25, 0.9156]], "relaxed_in": "r²SCAN", "starting_structure": "a calculated one from the Alexandria database"}, "ground_state": {"method": "r²SCAN", "program": "our DFT code", "energy_above_hull_meV_per_atom": 71, "magnetic_order": "antiferromagnetic"}, "notes_on_the_results": {"notes": ["Within 1.5 eV of the Fermi level the density of states, per eV and atom and averaged over about 0.1 eV, is highest (1.99) at +1.25 eV. Within 1.5 eV of the Fermi level it is lowest (0.35) at −0.65 eV."]}, "run_times": {"this_property": ["Our DFT code, r²SCAN single point with density of states (12 atoms, 432 k-points, 1,936-point k-mesh for the density of states, spin-polarised): 37 s on 16 vCPUs (AMD EPYC)."]}}